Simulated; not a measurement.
{"formula": "NiCuAu4", "space_group": "C2/m", "property": "Mössbauer parameters", "of": {"nucleus": "197Au"}, "method": {"name": "r²SCAN", "program": "dft", "known_error": "Those of linear gold(I) were 11 to 38% too small, and those of square-planar gold(III) up to 1.9 mm/s off, most of all where the measured one is near zero. These runs use the DFT code's usual PAW data, as the ground state did."}, "notes": ["The hyperfine field rests on the calculated magnetic order, leaves out its orbital and dipolar parts, which can be as large, and isn't given as a value. It has hardly been tested at this nucleus, and may be several times off.", "Spin–orbit coupling is left out, which can move the gradients at and beside Au. In our tests it moved some heavy elements' by next to nothing, and Bi's in Bi₂Se₃ by over half.", "The gradients are those of the magnetic state, whose order, uneven filling of the orbitals or slight distortion can give a site a gradient or an asymmetry that the structure's symmetry forbids.", "The remaining notes are on the crystal's structure and ground state.", "r²SCAN can give a metal moments that are too large, or that the real one lacks, and can choose the wrong order."], "caution": "The crystal's structure or ground state is in some doubt; see the notes after the results.", "values": {"sites": {"Au1": {"isomer_shift_mm_per_s": null, "quadrupole_splitting_mm_per_s": 0.6, "Vzz_1e21_V_per_m2": 5.59, "asymmetry": 0.18, "Vzz_axis": "at 37° to its shortest bond (to Cu)", "contact_hyperfine_field_T": null}, "Au2": {"isomer_shift_mm_per_s": null, "quadrupole_splitting_mm_per_s": 0.43, "Vzz_1e21_V_per_m2": 4.03, "asymmetry": 0.08, "Vzz_axis": "at 35° to its shortest bond (to Cu)", "contact_hyperfine_field_T": null}}}, "structure": {"cell": {"a": 14.031, "b": 2.856, "c": 4.99, "beta": 110.29}, "sites": [["Ni", "2a", 0, 0, 0], ["Cu", "2d", 0, 0.5, 0.5], ["Au", "4i", 0.1565, 0, 0.8217], ["Au", "4i", 0.3443, 0, 0.6803]], "relaxed_in": "r²SCAN", "starting_structure": "a calculated one from the Alexandria database"}, "ground_state": {"method": "r²SCAN", "program": "dft", "energy_above_hull_meV_per_atom": 89, "magnetic_order": "ferromagnetic", "kind_of_order_is_decided_in_this_method": false}, "notes_on_the_results": {"notes": ["The parameters are for atoms at rest. Velocities are for the γ ray of 77.3 keV. The splitting has the sign of eQVzz, for the ground level's tabulated quadrupole moment Q of +547 mb (Stone, IAEA, INDC(NDS)-0833, 2021). A site's number counts its element's sites in the structure's order.", "At Au1 the isomer shift comes out as +0.40 mm/s.", "At Au1 the calculation gives a contact hyperfine field of −8.6 T, counted as positive along the crystal's net spin moment.", "At Au2 the isomer shift comes out as +0.72 mm/s.", "At Au2 the calculation gives a contact hyperfine field of −42.4 T, counted as positive along the crystal's net spin moment.", "By Löwdin's projections in the DFT code, Au1's d orbitals hold 9.76 electrons, and dxy + dx²−y² − (dxz + dyz)/2 − dz² is 0.00, with z along the axis of Vzz; Au2's d orbitals hold 9.75 electrons, and dxy + dx²−y² − (dxz + dyz)/2 − dz² is +0.01, with z along the axis of Vzz. These counts move charge from anions to cations, so they compare only between sites with like neighbours, and to about 0.03 electron. A positive imbalance makes Vzz more positive, but uneven p orbitals, which aren't counted, often outweigh it.", "The isomer shift is against a source in Pt, from the density at the nucleus by a straight line that is fitted to the measured shifts of 12 sites. It misses those by nearly a fifth of their range, so the shift isn't given as a value.", "The remaining notes are on the crystal's structure and ground state.", "The magnetic order is undecided, since the lowest states are too close to rank with confidence."]}, "run_times": {"this_property": ["r²SCAN single point with electric field gradients (6 atoms, 4,200 k-points, spin-polarised): 3.1 min on 16 vCPUs (Intel Xeon).", "r²SCAN single point with electric field gradients on a coarser k-mesh as a check (6 atoms, 2,112 k-points, spin-polarised): 90 s on 16 vCPUs (Intel Xeon).", "r²SCAN single point (6 atoms, 972 k-points, spin-polarised): 1.9 min on 16 vCPUs (Intel Xeon).", "Together these used 1.7 vCPU-hours."]}}